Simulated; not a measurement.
{"formula": "Cs2LiIrBr6", "space_group": "P-3m1", "property": "relaxed structure and formation energy", "method": {"name": "r²SCAN+rVV10", "program": "dft"}, "notes": ["The values with spin–orbit coupling rest on a further run, with no atom moved. All the others leave it out.", "The hull is built from a list of measured and predicted phases of these elements, in the same method. Most of those were relaxed by a learned potential and then loosely by DFT, which in a few left the potential's cell as it was.", "In our tests the cohesive energies of 22 transition metals missed by 0.4 eV per atom on average, and a compound carries its elements' errors in proportion.", "The formation energy is relative to bcc Cs, bcc Li, fcc Ir and solid Br₂.", "Our list of phases has no other structure of this formula, so none was compared.", "In our tests on compounds of Rh, Ir, Pd, Pt or Au with oxygen or a halogen, the gap in r²SCAN+rVV10 was typically 30 to 50% narrower than HSE06's, which may itself be too wide.", "With spin–orbit coupling a gap in r²SCAN+rVV10 is usually too narrow, so it needn't be nearer the real one than the gap without."], "values": {"formation_energy_eV_per_atom": -1.376, "energy_above_hull_meV_per_atom": 0, "cohesive_energy_eV_per_atom": 3.34, "band_gap_eV": 1.96, "gap_is_direct": false, "least_direct_gap_eV": 2.0, "density_g_per_cm3": 5.18, "volume_Å3_per_atom": 30.26, "magnetic_order": "none", "formation_energy_with_spin_orbit_eV_per_atom": -1.374, "band_gap_with_spin_orbit_eV": 1.83, "least_direct_gap_with_spin_orbit_eV": 1.83, "dimensions_of_bonding": 3, "is_polar": false, "nearest_neighbours_Å": {"Ir–Br": 2.51, "Li–Br": 2.67, "Cs–Br": 3.73}, "neighbours": {"Cs": "12 Br (6 at 3.73, 3 at 3.76 and 3 at 3.98 Å) [CsBr₁₂ anticuboctahedron]", "Li": "6 Br at 2.67 Å [LiBr₆ octahedron, angles 83 to 97°]", "Ir": "6 Br at 2.51 Å [IrBr₆ octahedron]", "Br": "1 Ir at 2.51 Å, 1 Li at 2.67 Å and 4 Cs (2 at 3.73, 1 at 3.76 and 1 at 3.98 Å)"}, "shortest_distances_of_other_pairs_Å": {"Li–Ir": 3.15}, "lowest_mixture_of_other_formulas": [{"formula": "Cs3Ir2Br9", "space_group": "P6_3/mmc", "share_of_atoms": 0.7, "formation_energy_eV_per_atom": -1.139, "structure_is_by_analogy": true}, {"formula": "Cs3Li2Br5", "space_group": "Imm2", "share_of_atoms": 0.167, "formation_energy_eV_per_atom": -1.931, "structure_is_from": "the Materials Project"}, {"formula": "LiBr", "space_group": "Fm-3m", "share_of_atoms": 0.133, "formation_energy_eV_per_atom": -1.736, "structure_is_from": "the Materials Project"}], "energy_above_that_mixture_meV_per_atom": -25}, "structure": {"cell": {"a": 7.444, "c": 6.305}, "sites": [["Cs", "2d", "1/3", "2/3", 0.2507], ["Li", "1a", 0, 0, 0], ["Ir", "1b", 0, 0, 0.5], ["Br", "6i", 0.1594, 0.8406, 0.7286]], "relaxed_in": "r²SCAN+rVV10", "before_relaxation": {"source": "a calculated one, made by putting other elements into a structure from the Materials Project or the Crystallography Open Database and relaxing it with the learned potential PET-OMat", "space_group": "P-3m1", "cell": {"a": 7.732, "c": 6.589}, "sites": [["Cs", "2d", "1/3", "2/3", 0.2788], ["Li", "1a", 0, 0, 0], ["Ir", "1b", 0, 0, 0.5], ["Br", "6i", 0.1528, 0.8472, 0.7253]]}}, "notes_on_the_results": {"notes": ["DFT reaches this structure both by itself and after a learned potential has taken the relaxation's first steps. No distortion of lower symmetry was looked for, except any that an order of spins or orbitals brings, so the crystal may be unstable against one.", "Through its 6 Br, Li shares faces with 2 Ir. Through its 6 Br, Ir shares faces with 2 Li. That count leaves out Cs.", "No moments survive from a start with parallel spins.", "The band gap is indirect, from M to L. The least direct gap lies at L."], "on_the_method": {"known_error": "On compounds with a large volume per atom in our tests, it missed measured formation enthalpies by 0.06 eV per atom and volumes by 1.7% on average. Its competing phases and elements may have used any of our builds. Put on one zero, their energies agreed within 0.13 meV per atom in nine of ten, but about one magnetic run in fifty ended in another state."}}, "run_times": {"relaxation_and_ground_state": ["The learned potential PET-MAD, first guess at the structure, which DFT may not use (10 atoms): 11 s on 4 vCPUs (Intel Xeon).", "r²SCAN+rVV10 single point, 4 runs (10 atoms): from 6 s (36 k-points) to 12 s (150 k-points) on 4 vCPUs, summing to 37 s.", "r²SCAN+rVV10 relaxation, 2 runs (10 atoms, 5 steps): 10 s (3×3×3 k-mesh) and 11 s (36 k-points) on 4 vCPUs (AMD EPYC).", "r²SCAN+rVV10 single point with band energies, 2 runs (10 atoms, 36 k-points): 10 s (bands at 41 k-points) and 11 s (bands at 37 k-points) on 4 vCPUs.", "r²SCAN+rVV10+SOC single point with band energies, 2 runs (10 atoms, 36 k-points): 9 s (bands at 9 k-points) and 9 s (with a search for the band edges over many further k-points) on 16 vCPUs (AMD EPYC).", "Together these used 11 vCPU-minutes."]}}